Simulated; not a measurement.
{"formula": "Mn6NiPdN2", "space_group": "P4/mmm", "property": "relaxed structure and formation energy", "method": {"name": "r²SCAN", "program": "dft", "known_error": "On magnetic metals in our tests, it missed measured formation enthalpies by 0.08 eV per atom and volumes by 2% on average. Its competing phases and elements may have used any of our builds. Put on one zero, their energies agreed within 0.13 meV per atom in nine of ten, but about one magnetic run in fifty ended in another state."}, "notes": ["A learned potential took the relaxation's first steps, and DFT finished it. No distortion of lower symmetry was looked for, except any that an order of spins or orbitals brings, so the crystal may be unstable against one.", "The hull is built from a list of measured and predicted phases of these elements, in the same method. Most of those were relaxed by a learned potential and then loosely by DFT, which in a few left the potential's cell as it was.", "In our tests the cohesive energies of 22 transition metals missed by 0.4 eV per atom on average, and a compound carries its elements' errors in proportion.", "The states at the Fermi level are averaged over about 0.1 eV.", "A label such as Mn1 counts that element's sites, in the structure's order.", "Our list of phases has no other structure of this formula, so none was compared.", "r²SCAN can give a metal moments that are too large, or that the real one lacks, and can choose the wrong order.", "r²SCAN's large moments on Mn made several metals' volumes over 5% too large in our tests."], "caution": "Some of these results are doubtful; see the notes after them.", "structure": {"cell": {"a": 3.95, "c": 7.777}, "sites": [["Mn", "1a", 0, 0, 0], ["Mn", "1b", 0, 0, 0.5], ["Mn", "4i", 0, 0.5, 0.2405], ["Ni", "1c", 0.5, 0.5, 0], ["Pd", "1d", 0.5, 0.5, 0.5], ["N", "2g", 0, 0, 0.2488]], "relaxed_in": "r²SCAN", "before_relaxation": {"source": "a calculated one, made by putting other elements into a structure from the Materials Project or the Crystallography Open Database and relaxing it with the learned potential PET-OMat", "space_group": "P4/mmm", "cell": {"a": 3.92, "c": 7.595}, "sites": [["Mn", "1a", 0, 0, 0], ["Mn", "1b", 0, 0, 0.5], ["Mn", "4i", 0, 0.5, 0.2266], ["Ni", "1c", 0.5, 0.5, 0], ["Pd", "1d", 0.5, 0.5, 0.5], ["N", "2g", 0, 0, 0.2479]]}}, "values": {"formation_energy_eV_per_atom": -0.451, "energy_above_hull_meV_per_atom": 27, "cohesive_energy_eV_per_atom": 4.22, "band_gap_eV": 0.0, "states_at_fermi_level_per_eV_per_atom": 0.45, "unenhanced_sommerfeld_coefficient_mJ_per_K2_per_mol_of_atoms": 1.06, "density_g_per_cm3": 7.15, "volume_Å3_per_atom": 12.14, "magnetic_order": "ferrimagnetic", "kind_of_order_is_decided_in_this_method": true, "net_moment_μB_per_formula_unit": 0.28, "dimensions_of_bonding": 3, "is_polar": false, "nearest_neighbours_Å": {"Mn–N": 1.93, "Mn–Ni": 2.72, "Mn–Pd": 2.79}, "neighbours": {"Mn1": "2 N at 1.93 Å (180° apart), 8 Mn at 2.72 Å and 4 Ni at 2.79 Å", "Mn2": "2 N at 1.95 Å (180° apart), 4 Pd at 2.79 Å and 8 Mn at 2.82 Å", "Mn3": "2 N at 1.98 Å (176° apart), 8 Mn (2 at 2.72, 4 at 2.79 and 2 at 2.82 Å), 2 Ni at 2.72 Å and 2 Pd at 2.82 Å", "Ni": "12 Mn (8 at 2.72 and 4 at 2.79 Å) [cuboctahedron]", "Pd": "12 Mn (4 at 2.79 and 8 at 2.82 Å) [cuboctahedron]", "N": "6 Mn (1 at 1.93, 1 at 1.95 and 4 at 1.98 Å) [NMn₆ octahedron]"}, "shortest_distances_of_other_pairs_Å": {"Ni–Pd": 3.89, "Ni–Ni": 3.95, "Pd–Pd": 3.95}, "lowest_mixture_of_other_formulas": [{"formula": "Mn3PdN", "space_group": "Pm-3m", "share_of_atoms": 0.5, "formation_energy_eV_per_atom": -0.545, "structure_is_from": "the Materials Project"}, {"formula": "Mn3N2", "space_group": "I4/mmm", "share_of_atoms": 0.2, "formation_energy_eV_per_atom": -0.585, "structure_is_from": "the Materials Project"}, {"formula": "MnNi", "space_group": "Pm-3m", "share_of_atoms": 0.2, "formation_energy_eV_per_atom": -0.292, "structure_is_from": "the Materials Project"}, {"formula": "Mn4N", "space_group": "Pm-3m", "share_of_atoms": 0.1, "formation_energy_eV_per_atom": -0.31, "structure_is_from": "the Materials Project"}], "energy_above_that_mixture_meV_per_atom": 27}, "notes_on_the_results": {"notes": ["The formation energy is relative to antiferromagnetic δ-Mn (lower in r²SCAN than its usual form), ferromagnetic fcc Ni, fcc Pd (ferromagnetic in r²SCAN, unlike the real metal; the moments lower that metal by about 10 meV per Pd atom) and N₂ molecules.", "In its magnetic order, a distortion shifts atoms by up to 0.05 Å, which is averaged out in the structure that is given."]}, "run_times": {"relaxation_and_ground_state": ["The learned potential PET-OMat, first guess at the structure, which DFT may not use (10 atoms): 8 s on 4 vCPUs (AMD EPYC).", "r²SCAN single point, 19 runs (10 atoms, spin-polarised): from 11 s (72 k-points) to 40 s (720 k-points) on 4 vCPUs (AMD EPYC), summing to 7.4 min.", "r²SCAN single point, 9 runs (spin-polarised): from 12 s (20 atoms, 150 k-points, light settings) to 31 s (20 atoms, 147 k-points, light settings) on 16 vCPUs (AMD EPYC), summing to 2.8 min.", "r²SCAN relaxation, 6 runs (10 atoms, spin-polarised): from 13 s (294 k-points, 6 steps) to 31 s (294 k-points, 7 steps) on 16 vCPUs (AMD EPYC), summing to 2.0 min.", "r²SCAN single point with band energies (10 atoms, 810 k-points, bands at 186 k-points, spin-polarised): 23 s on 16 vCPUs (AMD EPYC).", "Together these used 1.9 vCPU-hours."]}}